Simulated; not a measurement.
{"series": "Ions by the loss of C2H4 from Ru(C2H4)(CO)ₙ, in the gas", "what_changes": "the number of CO ligands, n", "about": "These values are gathered from the members' own records, and the series may have further members that aren't given here. A pair of members is compared in the methods that have both. The methods disagree on it if two put it in opposite orders, each by more than any stated margin, and it's otherwise too close to tell if one is within that margin. Signs are counted likewise. A percentage is null where the mean size is within the margin. Agreement between methods doesn't show that they're right.", "quantities": [{"quantity": "the threshold at 0 K of dissociative ionisation, in eV", "methods_and_checks": ["A threshold is the least energy that an electron has to bring for the parts at rest, with no barrier or resonance calculated, and a negative one means that the step gives out energy. Single points in PySCF, in a triple-zeta basis with diffuse functions (quadruple zeta for CCSD(T)), on ωB97X-D3(BJ) structures, with a shared spin–orbit shift and, unless the value is vertical, zero-point energy. A member may never have been made. Each ion has the lowest form that any start reached. Other isomers weren't searched for, and may lie lower. The check that follows covers only the members that are marked as within it. On 16 measured thresholds of dissociative ionisation (of halomethanes, three hydrides and three carbonyls), ωB97M-V is off by a mean of 0.25 eV (2.1%), which passes the limit of 3% that was set beforehand, as do its trends."], "members": [{"member": "e⁻ + Ru(C2H4) → Ru⁺ + C2H4 + 2 e⁻", "note": "One determinant may give only part of the spin–orbit lowering of the free Ru⁺, so thresholds that produce it may be too high.", "ωB97M-V": 8.43, "PBE0-D3(BJ)": 8.86, "r²SCAN-D4": 9.23, "B2GP-PLYP-D3(BJ)": 8.71, "CCSD(T)": 8.66}, {"member": "e⁻ + Ru(C2H4)(CO) → Ru(CO)⁺ + C2H4 + 2 e⁻", "note": "ωB97M-V is 0.47 eV from CCSD(T) for this value, so the main value is unsure. CCSD(T) is unsure, since its triples move it by 0.83 eV for this value. Its own record has more doubts.", "ωB97M-V": 8.7, "PBE0-D3(BJ)": 9.07, "r²SCAN-D4": 9.41, "B2GP-PLYP-D3(BJ)": 9.4, "CCSD(T)": 9.17}, {"member": "e⁻ + Ru(C2H4)(CO)2 → Ru(CO)2⁺ + C2H4 + 2 e⁻", "note": "ωB97M-V is 0.45 eV from CCSD(T) for this value, so the main value is unsure. CCSD(T) is unsure, since its triples move it by 0.61 eV for this value.", "ωB97M-V": 8.71, "PBE0-D3(BJ)": 9.11, "r²SCAN-D4": 9.33, "B2GP-PLYP-D3(BJ)": 9.47, "CCSD(T)": 9.16}, {"member": "e⁻ + Ru(C2H4)(CO)3 → Ru(CO)3⁺ + C2H4 + 2 e⁻", "note": "ωB97M-V lies 0.44 eV outside the other functionals' range for this value, so the main value is unsure. In smaller compounds of transition metals where it did so, CCSD(T) usually lay towards the others.", "ωB97M-V": 8.59, "PBE0-D3(BJ)": 9.04, "r²SCAN-D4": 9.3, "B2GP-PLYP-D3(BJ)": 9.4}, {"member": "e⁻ + Ru(C2H4)(CO)4 → Ru(CO)4⁺ + C2H4 + 2 e⁻", "note": "ωB97M-V lies 0.33 eV outside the other functionals' range for this value, so the main value is unsure. In smaller compounds of transition metals where it did so, CCSD(T) usually lay towards the others.", "ωB97M-V": 8.38, "PBE0-D3(BJ)": 8.71, "r²SCAN-D4": 8.97, "B2GP-PLYP-D3(BJ)": 9.04}], "agreement": {"margin": 0.05, "all methods": {"on_each_member's_sign": {"agree": 5, "disagree": 0}, "on_each_pair's_order": {"agree": 6, "disagree": 2, "too_close_to_tell": 2}}, "PBE0-D3(BJ) against ωB97M-V": {"on_each_member's_sign": {"agree": 5, "disagree": 0}, "on_each_pair's_order": {"agree": 7, "disagree": 0, "too_close_to_tell": 3}, "mean_difference": 0.396, "mean_absolute_difference_as_percent_of_the_mean_size": 4.6, "mean_absolute_difference_in_changes_between_members_as_percent_of_their_mean_size": 32.3}, "r²SCAN-D4 against ωB97M-V": {"on_each_member's_sign": {"agree": 5, "disagree": 0}, "on_each_pair's_order": {"agree": 7, "disagree": 0, "too_close_to_tell": 3}, "mean_difference": 0.686, "mean_absolute_difference_as_percent_of_the_mean_size": 8.0, "mean_absolute_difference_in_changes_between_members_as_percent_of_their_mean_size": 54.8}, "B2GP-PLYP-D3(BJ) against ωB97M-V": {"on_each_member's_sign": {"agree": 5, "disagree": 0}, "on_each_pair's_order": {"agree": 7, "disagree": 0, "too_close_to_tell": 3}, "mean_difference": 0.642, "mean_absolute_difference_as_percent_of_the_mean_size": 7.5, "mean_absolute_difference_in_changes_between_members_as_percent_of_their_mean_size": 124.7}, "CCSD(T) against ωB97M-V": {"on_each_member's_sign": {"agree": 3, "disagree": 0}, "on_each_pair's_order": {"agree": 2, "disagree": 0, "too_close_to_tell": 1}, "mean_difference": 0.383, "mean_absolute_difference_as_percent_of_the_mean_size": 4.5, "mean_absolute_difference_in_changes_between_members_as_percent_of_their_mean_size": 85.7}}}, {"quantity": "the threshold at 0 K of dissociative attachment, with the electron on what remains, in eV", "methods_and_checks": ["A threshold is the least energy that an electron has to bring for the parts at rest, with no barrier or resonance calculated, and a negative one means that the step gives out energy. Single points in PySCF, in a triple-zeta basis with diffuse functions (quadruple zeta for CCSD(T)), on ωB97X-D3(BJ) structures, with a shared spin–orbit shift and, unless the value is vertical, zero-point energy. A member may never have been made. Each ion has the lowest form that any start reached. Other isomers weren't searched for, and may lie lower. Thresholds of attachment aren't checked against measurements."], "members": [{"member": "e⁻ + Ru(C2H4) → Ru⁻ + C2H4", "note": "One determinant may give only part of the spin–orbit lowering of the free Ru⁻, so thresholds that produce it may be too high.", "ωB97M-V": 0.61, "PBE0-D3(BJ)": 0.78, "r²SCAN-D4": 0.88, "B2GP-PLYP-D3(BJ)": 0.7, "CCSD(T)": 0.42}, {"member": "e⁻ + Ru(C2H4)(CO) → Ru(CO)⁻ + C2H4", "note": "The triplet of Ru(C2H4)(CO) lies too close to its singlet to be sure of its spin. In the reference determinant of CCSD(T), Ru(CO)⁻ is a mixture of spins (⟨S²⟩ is 1.14, against 0.75 for a pure doublet), which makes CCSD(T) and B2GP-PLYP-D3(BJ) less sure.", "ωB97M-V": 0.39, "PBE0-D3(BJ)": 0.45, "r²SCAN-D4": 0.41, "B2GP-PLYP-D3(BJ)": 0.65, "CCSD(T)": 0.31}, {"member": "e⁻ + Ru(C2H4)(CO)2 → Ru(CO)2⁻ + C2H4", "ωB97M-V": 0.32, "PBE0-D3(BJ)": 0.29, "r²SCAN-D4": 0.23, "B2GP-PLYP-D3(BJ)": 0.27, "CCSD(T)": 0.2}, {"member": "e⁻ + Ru(C2H4)(CO)3 → Ru(CO)3⁻ + C2H4", "ωB97M-V": -0.15, "PBE0-D3(BJ)": -0.25, "r²SCAN-D4": -0.39, "B2GP-PLYP-D3(BJ)": -0.39}, {"member": "e⁻ + Ru(C2H4)(CO)4 → Ru(CO)4⁻ + C2H4", "ωB97M-V": -0.45, "PBE0-D3(BJ)": -0.69, "r²SCAN-D4": -0.87, "B2GP-PLYP-D3(BJ)": -0.71}], "agreement": {"margin": 0.05, "all methods": {"on_each_member's_sign": {"agree": 5, "disagree": 0}, "on_each_pair's_order": {"agree": 9, "disagree": 0, "too_close_to_tell": 1}}, "PBE0-D3(BJ) against ωB97M-V": {"on_each_member's_sign": {"agree": 5, "disagree": 0}, "on_each_pair's_order": {"agree": 10, "disagree": 0}, "mean_difference": -0.028, "mean_absolute_difference_as_percent_of_the_mean_size": 31.2, "mean_absolute_difference_in_changes_between_members_as_percent_of_their_mean_size": 36.8}, "r²SCAN-D4 against ωB97M-V": {"on_each_member's_sign": {"agree": 5, "disagree": 0}, "on_each_pair's_order": {"agree": 10, "disagree": 0}, "mean_difference": -0.092, "mean_absolute_difference_as_percent_of_the_mean_size": 54.2, "mean_absolute_difference_in_changes_between_members_as_percent_of_their_mean_size": 61.7}, "B2GP-PLYP-D3(BJ) against ωB97M-V": {"on_each_member's_sign": {"agree": 5, "disagree": 0}, "on_each_pair's_order": {"agree": 9, "disagree": 0, "too_close_to_tell": 1}, "mean_difference": -0.04, "mean_absolute_difference_as_percent_of_the_mean_size": 46.9, "mean_absolute_difference_in_changes_between_members_as_percent_of_their_mean_size": 51.5}, "CCSD(T) against ωB97M-V": {"on_each_member's_sign": {"agree": 3, "disagree": 0}, "on_each_pair's_order": {"agree": 3, "disagree": 0}, "mean_difference": -0.13, "mean_absolute_difference_as_percent_of_the_mean_size": 29.5, "mean_absolute_difference_in_changes_between_members_as_percent_of_their_mean_size": 37.9}}}]}